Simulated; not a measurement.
{"formula": "Sb2S", "space_group": "P-3m1", "property": "Mössbauer parameters", "of": {"nucleus": "121Sb"}, "method": {"name": "r²SCAN+rVV10", "program": "dft", "known_error": "These runs use's own PAW data, which differ from the ground state's."}, "notes": ["The parameters are for atoms at rest. Velocities are for the γ ray of 37.13 keV. The coupling is eQVzz, for the ground level's tabulated quadrupole moment Q of −543 mb (Stone, IAEA, INDC(NDS)-0833, 2021). A site's number counts its element's sites in the structure's order.", "Spin–orbit coupling is left out, which can move the gradients at and beside Sb. In our tests it moved some heavy elements' by next to nothing, and Bi's in Bi₂Se₃ by over half."], "caution": "The crystal's structure or ground state is in some doubt; see the notes after the results.", "values": {"sites": {"Sb1": {"isomer_shift_mm_per_s": -3.15, "quadrupole_coupling_mm_per_s": 2.12, "Vzz_1e21_V_per_m2": -4.83, "asymmetry": 0, "Vzz_axis": "along c"}, "Sb2": {"isomer_shift_mm_per_s": -7.77, "quadrupole_coupling_mm_per_s": 2.75, "Vzz_1e21_V_per_m2": -6.28, "asymmetry": 0, "Vzz_axis": "along c"}, "Sb3": {"isomer_shift_mm_per_s": -2.3, "quadrupole_coupling_mm_per_s": 1.3, "Vzz_1e21_V_per_m2": -2.98, "asymmetry": 0, "Vzz_axis": "along c"}}, "mean_isomer_shift_mm_per_s": -4.41}, "structure": {"cell": {"a": 4.096, "c": 16.978}, "sites": [["Sb", "2c", 0, 0, 0.3291], ["Sb", "2d", "1/3", "2/3", 0.0988], ["Sb", "2d", "1/3", "2/3", 0.4234], ["S", "1a", 0, 0, 0], ["S", "2d", "1/3", "2/3", 0.8224]], "relaxed_in": "r²SCAN+rVV10", "starting_structure": "a calculated one from the Alexandria database"}, "ground_state": {"method": "r²SCAN+rVV10", "program": "dft", "energy_above_hull_meV_per_atom": 66, "magnetic_order": "none"}, "notes_on_the_results": {"notes": ["By Löwdin's projections in the DFT code, Sb1's valence shell holds 1.82 s and 3.09 p electrons, of which the p orbital along the axis of Vzz holds 1.10 electrons, and the two across it 0.99 each on average; Sb2's valence shell holds 1.94 s and 2.36 p electrons, of which the p orbital along the axis of Vzz holds 0.82 electrons, and the two across it 0.77 each on average; Sb3's valence shell holds 1.77 s and 3.19 p electrons, of which the p orbital along the axis of Vzz holds 1.11 electrons, and the two across it 1.04 each on average. These counts move charge from anions to cations, so they compare only between sites with like neighbours, and to about 0.03 electron. In our tests an imbalance of under 0.2 electron followed the gradient poorly. In a few test crystals an s electron was worth about −19 mm/s of shift, and a p electron +1.", "The isomer shift is against InSb, from the density at the nucleus by a straight line that is fitted to the measured shifts of 16 sites. How well it ranks similar crystals hasn't been tested.", "The remaining notes are on the crystal's structure and ground state.", "The ground state's bands, in r²SCAN+rVV10, touch or overlap only slightly, and that functional can close a real gap."]}, "run_times": {"this_property": ["r²SCAN+rVV10 single point with electric field gradients (9 atoms, 1,764 k-points): 76 s on 4 vCPUs (Intel Xeon).", "r²SCAN+rVV10 single point with electric field gradients on a coarser k-mesh as a check (9 atoms, 972 k-points): 40 s on 4 vCPUs (Intel Xeon).", "r²SCAN+rVV10 single point (9 atoms, 225 k-points): 18 s on 4 vCPUs (AMD EPYC).", "Together these used 8.9 vCPU-minutes."]}}